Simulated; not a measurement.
{"formula": "MgMn4Sn6", "space_group": "I-42m", "property": "Bader charges", "method": {"name": "r²SCAN, with Bader's analysis of the density", "program": "our DFT code", "known_error": "In our tests on over 100 crystals, our DFT code's and VASP's mean charges of an element differed by 0.01 e in the median, and by about 0.3 e at most, in perchlorates, where our DFT code's match a calculation with all the electrons."}, "notes": ["Sites are numbered by element in the order of the structure's list, and are given only where an element's atoms differ by 0.05 e or more.", "A Bader charge is not an oxidation state: in a salt it's usually smaller, and in an alloy it also counts how the atoms share the space.", "Our own script averages the atoms' charges, and gives any maximum of the density on a bond between two like atoms of a non-metal or metalloid to those atoms.", "Electrons between the atoms, as in an electride, count as an atom's unless the density has a maximum there.", "The values leave out spin–orbit coupling.", "The remaining notes are on the crystal's structure and ground state.", "r²SCAN puts grey tin, the reference for Sn, about 0.1 eV per atom too far below white tin, the metal (against the real difference in Mehl et al., arXiv:2010.07168). So a metal's formation energy can be about 0.1 eV too high for each Sn atom, as our fit to measured intermetallics also finds, with a wide scatter. That changes its energy above the hull only where elemental Sn is a competing phase.", "r²SCAN can give a metal moments that are too large, or that the real one lacks, and can choose the wrong order.", "r²SCAN's large moments on Mn made several metals' volumes over 5% too large in our tests."], "caution": "The crystal's structure or ground state is in some doubt; see the notes after the results.", "values": {"mean_charges_e": {"Mg": 1.43, "Mn": 0.1, "Sn": -0.31}, "charges_of_unlike_sites_e": {"Sn1": -0.39, "Sn2": -0.27}, "mean_basin_volumes_Å3": {"Mg": 9.4, "Mn": 14.5, "Sn": 27.9}}, "structure": {"cell": {"a": 6.854, "c": 9.998}, "sites": [["Mg", "2a", 0, 0, 0], ["Mn", "8i", 0.1577, 0.1577, 0.4295], ["Sn", "4c", 0, 0.5, 0], ["Sn", "8i", 0.1743, 0.1743, 0.725]], "relaxed_in": "r²SCAN", "starting_structure": "a calculated one from the Open Quantum Materials Database"}, "ground_state": {"method": "r²SCAN", "program": "our DFT code", "energy_above_hull_meV_per_atom": 146, "magnetic_order": "antiferromagnetic"}, "notes_on_the_results": {"notes": ["The remaining notes are on the crystal's structure and ground state.", "In its magnetic order, a distortion strains the crystal by up to 0.8% and shifts atoms by up to 0.03 Å, which is averaged out in the structure that is given."]}, "run_times": {"this_property": ["Our DFT code, r²SCAN single point with Bader charges (22 atoms, 192 k-points, spin-polarised): 3.9 min on 16 vCPUs (AMD EPYC)."]}}